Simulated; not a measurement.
{"formula": "NiPd6Pt2", "space_group": "C2/m", "property": "Bader charges", "method": {"name": "r²SCAN, with Bader's analysis of the density", "program": "our DFT code", "known_error": "In our tests on over 100 crystals, our DFT code's and VASP's mean charges of an element differed by 0.01 e in the median, and by about 0.3 e at most, in perchlorates, where our DFT code's match a calculation with all the electrons."}, "notes": ["Sites are numbered by element in the order of the structure's list, and are given only where an element's atoms differ by 0.05 e or more.", "A Bader charge is not an oxidation state: in a salt it's usually smaller, and in an alloy it also counts how the atoms share the space.", "Our own script averages the atoms' charges, and gives any maximum of the density on a bond between two like atoms of a non-metal or metalloid to those atoms.", "Electrons between the atoms, as in an electride, count as an atom's unless the density has a maximum there.", "The values leave out spin–orbit coupling.", "The remaining notes are on the crystal's structure and ground state.", "r²SCAN can give a metal moments that are too large, or that the real one lacks, and can choose the wrong order."], "values": {"mean_charges_e": {"Ni": 0.44, "Pd": -0.02, "Pt": -0.15}, "charges_of_unlike_sites_e": {"Pd1": 0.04, "Pd2": -0.08, "Pd3": -0.03}, "mean_basin_volumes_Å3": {"Ni": 11.2, "Pd": 14.7, "Pt": 16.3}}, "structure": {"cell": {"a": 8.639, "b": 3.898, "c": 8.242, "beta": 108.14}, "sites": [["Ni", "2a", 0, 0, 0], ["Pd", "4i", 0.0039, 0, 0.6725], ["Pd", "4i", 0.3273, 0, 0.1072], ["Pd", "4i", 0.3413, 0, 0.7858], ["Pt", "4i", 0.333, 0, 0.4459]], "relaxed_in": "r²SCAN", "starting_structure": "a calculated one from the Alexandria database"}, "ground_state": {"method": "r²SCAN", "program": "our DFT code", "energy_above_hull_meV_per_atom": 40, "magnetic_order": "ferromagnetic"}, "run_times": {"this_property": ["Our DFT code, r²SCAN single point with Bader charges (9 atoms, 784 k-points, spin-polarised): 70 s on 16 vCPUs (Intel Xeon)."]}}